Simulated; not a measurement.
{"case": "Sc in place of Al or In at the interface of In₀.₅Al₀.₅As on InP(001)", "method": "The results below are calculated by density functional theory, and not measured. Each follows the name of its functional. The learned potential PET-MAD relaxed 102 starting structures. From its lowest and displacements of the best, r²SCAN in our DFT code (PAW, 500 eV, Gaussian smearing of 0.1 eV) relaxed 22 to 0.02 eV/Å on a shifted 3×3 k-mesh, and gave the listed sites' values on 7×7. The cell keeps the clean superlattice's size. HSE06, also in our DFT code, ran on the whole cell at r²SCAN's structures. Its value is its difference from r²SCAN on 2×2, added to r²SCAN's. Taking that on 2×2 with another shift instead moves the energies and shifts that are given by up to 0.01 eV. Band edges are the bulk crystal's in the same functional, placed in the cell by the potential at its atoms. For the lower density, only each region's lowest site, and any undistorted rival of a distorted one, were relaxed again by r²SCAN in a wider cell, with spin where they had it and values on 4×4. The meshes leave a change of under about 0.03 eV between the densities unresolved. A site has spin only where a moment is given. Nothing has spin–orbit coupling.", "check_against_measurements": "Eight partition energies, of B, P and As between Si or Ge and SiGe and of Be and Zn at junctions on GaAs and InP, were compared with values worked out from measured concentrations, after scaling to the measured alloy where that differed. r²SCAN had the preferred side right in all eight and missed them by 0.05 eV (root mean square), and HSE06 by 0.07 eV, against 0.12 eV for guessing no preference. Arsenic was tested only against Ge, and the values on Si are means over two ordered alloys, of which that with 25% Ge gave P no preference. No measurement tested the segregation energies to the interface itself, the shifts, the offsets, any interstitial, any other dopant or host, or any other sort of junction.", "numerical_checks": "In 13 cases at such junctions, r²SCAN single points in VASP came within 0.02 eV of our DFT code's for one segregation energy each and any shift, and a finer k-mesh moved those by up to 0.02 eV. A longer search found no lower site for that energy. In eight more, with Li, Na, Cu, Br, Tl, Pb, Sc and Cd, r²SCAN in VASP came within 0.03 eV.", "limits": "This is one ordered interface at 0 K, with one dopant atom in each cell. It has no steps, dislocations, vacancies, clusters or second phases, which can dominate a real sample, and nothing tests whether so much of the dopant would dissolve.", "interface": "Calculated figures here are r²SCAN's, unless another method is named. The cell is a coherent (001) superlattice of 28 Å of InP and 31 Å of In₀.₅Al₀.₅As, in the zinc-blende structure, at r²SCAN's lattice constant of InP (a = 5.907 Å). The In₀.₅Al₀.₅As is stretched by 0.4% in the plane. The In₀.₅Al₀.₅As is an ordered stand-in for the random alloy, in which every As has two In and two Al neighbours. Its cations have the CuAu order, along an axis in the interface's plane. At both interfaces the InP ends in In, which bonds to As. The atoms and the period were relaxed in r²SCAN from the ideal lattice's sites. No intermixed or stepped interface was tried, and there are no dislocations.", "definitions": "The segregation energy is that of the cell with Sc on the lowest site found at the interface, less that with it on the lowest found in one side's interior, both in place of Al or In. It is negative where the dopant prefers the interface, which reaches from about 4.0 Å under the boundary to 3.0 Å over it. The boundary is the height at which InP, below, meets In₀.₅Al₀.₅As. The energies in sites count from that lowest site at the interface. Every cell is neutral and has one dopant, so in an interior too the dopants form a sheet. Its carriers can pass to the other side, 1 to 2 nm away, so that reference isn't a bulk crystal's at a set Fermi level. The shift is the rise that the dopant gives to the bands of In₀.₅Al₀.₅As against those of InP, from the electrostatic potential at each side's deep atoms, followed along its slope to the boundary. Only one of the cell's two interfaces is doped. An offset is the edge of In₀.₅Al₀.₅As less that of InP. Sites that replace different atoms are compared at the chemical potentials that the crystals InP, InAs and AlAs set. It wasn't tried in place of P or As or as an interstitial, where it may lie lower.", "dopant_density_in_1e14_per_cm2": 1.43, "segregation_energy_eV": {"from the interior of InP": {"r2SCAN": -0.01, "HSE06": -0.01}, "from the interior of In₀.₅Al₀.₅As": {"r2SCAN": -0.17, "HSE06": -0.21}}, "band_offset_shift_eV": {"r2SCAN": 0.0, "HSE06": 0.0}, "lowest_site_at_the_interface": {"relaxed_in": "r2SCAN", "place": "the third atomic layer of InP", "sort": "in place of In", "height_over_the_boundary_A": -3.7, "neighbours": "4 P at 2.56 Å", "replaces_atom": 67}, "partition_energy_eV": {"inside In₀.₅Al₀.₅As less inside InP": {"r2SCAN": 0.16, "HSE06": 0.2}}, "band_offsets_eV": {"r2SCAN": {"clean": {"valence": 0.15, "conduction": 0.27}, "doped": {"valence": 0.15, "conduction": 0.27}}, "HSE06": {"clean": {"valence": 0.19, "conduction": 0.25}, "doped": {"valence": 0.19, "conduction": 0.25}}}, "at_a_lower_density_in_r2SCAN": {"dopant_density_in_1e14_per_cm2": 0.72, "segregation_energy_eV": {"from the interior of InP": -0.01, "from the interior of In₀.₅Al₀.₅As": -0.16}, "band_offset_shift_eV": 0.0, "neighbours_at_the_interface": "4 P at 2.56 Å"}, "sites": [{"relaxed_in": "r2SCAN", "place": "the interior of InP", "sort": "in place of In", "height_over_the_boundary_A": -15.6, "neighbours": "4 P at 2.55 to 2.56 Å", "replaces_atom": 33, "counts_as_the_interface": false, "energy_eV": {"r2SCAN": 0.01, "HSE06": 0.01}}, {"relaxed_in": "r2SCAN", "place": "the seventh atomic layer of InP", "sort": "in place of In", "height_over_the_boundary_A": -9.7, "neighbours": "4 P at 2.56 Å", "replaces_atom": 51, "counts_as_the_interface": false, "energy_eV": {"r2SCAN": 0.01}}, {"relaxed_in": "r2SCAN", "place": "the third atomic layer of InP", "sort": "in place of In", "height_over_the_boundary_A": -3.8, "neighbours": "4 P at 2.55 Å", "replaces_atom": 65, "counts_as_the_interface": true, "energy_eV": {"r2SCAN": 0.01, "HSE06": 0.01}, "band_offset_shift_eV": {"r2SCAN": -0.01, "HSE06": -0.01}}, {"relaxed_in": "r2SCAN", "place": "the third atomic layer of InP", "sort": "in place of In", "height_over_the_boundary_A": -3.7, "neighbours": "4 P at 2.56 Å", "replaces_atom": 67, "counts_as_the_interface": true, "energy_eV": {"r2SCAN": 0.0, "HSE06": 0.0}, "band_offset_shift_eV": {"r2SCAN": 0.0, "HSE06": 0.0}}, {"relaxed_in": "r2SCAN", "place": "the first atomic layer of InP", "sort": "in place of In", "height_over_the_boundary_A": -0.8, "neighbours": "2 P at 2.55 Å and 2 As at 2.61 to 2.62 Å", "replaces_atom": 73, "counts_as_the_interface": true, "energy_eV": {"r2SCAN": 0.09}, "band_offset_shift_eV": {"r2SCAN": 0.01}}, {"relaxed_in": "r2SCAN", "place": "the first atomic layer of InP", "sort": "in place of In", "height_over_the_boundary_A": -0.8, "neighbours": "2 P at 2.55 Å and 2 As at 2.63 Å", "replaces_atom": 75, "counts_as_the_interface": true, "energy_eV": {"r2SCAN": 0.08}, "band_offset_shift_eV": {"r2SCAN": 0.02}}, {"relaxed_in": "r2SCAN", "place": "the interior of In₀.₅Al₀.₅As", "sort": "in place of In", "height_over_the_boundary_A": 14.0, "neighbours": "4 As at 2.61 Å", "replaces_atom": 113, "counts_as_the_interface": false, "energy_eV": {"r2SCAN": 0.25}}, {"relaxed_in": "r2SCAN", "place": "the interior of In₀.₅Al₀.₅As", "sort": "in place of Al", "height_over_the_boundary_A": 14.0, "neighbours": "4 As at 2.62 Å", "replaces_atom": 115, "counts_as_the_interface": false, "energy_eV": {"r2SCAN": 0.17, "HSE06": 0.21}}], "change_in_an_electrons_potential_energy": {"about": "In r²SCAN, with the dopant on that lowest site: the median over the other atoms in slices of 4 Å, against the deep atoms of InP.", "height_over_the_boundary_A": [-26, -22, -19, -14, -10, -6, -2, 2, 6, 10, 14, 18, 22, 26, 29], "eV": [0.0, 0.0, 0.0, 0.0, 0.0, 0.0, 0.0, 0.0, 0.0, 0.0, 0.0, 0.0, 0.0, 0.0, 0.0]}, "structures": {"about": "Cartesian positions in Å, both relaxed in r²SCAN. The doped one has the lowest site at the interface, and began from PET-MAD's relaxed structure. Atoms count from 1.", "cell": [[8.3534, 0.0, 0.0], [0.0, 8.3534, 0.0], [0.0, 0.0, 59.0332]], "boundary_z": 28.12, "clean": ["In 0.000 0.000 0.766", "In 4.176 4.177 0.767", "In 4.176 0.000 0.718", "In 0.000 4.177 0.719", "P 2.099 0.019 2.221", "P 6.276 4.196 2.221", "P 6.253 -0.020 2.221", "P 2.077 4.157 2.221", "In 2.088 2.088 3.719", "In 6.265 6.265 3.718", "In 2.088 6.265 3.680", "In 6.264 2.088 3.680", "P 4.185 2.090 5.176", "P 0.009 6.267 5.176", "P 4.167 6.262 5.176", "P -0.010 2.085 5.176", "In 0.000 -0.001 6.655", "In 4.176 4.176 6.655", "In 4.176 -0.001 6.650", "In 0.000 4.176 6.650", "P 2.089 0.001 8.129", "P 6.266 4.178 8.129", "P 6.264 -0.003 8.129", "P 2.087 4.174 8.129", "In 2.088 2.087 9.608", "In 6.265 6.264 9.608", "In 2.088 6.264 9.604", "In 6.265 2.088 9.604", "P 4.177 2.088 11.083", "P 0.001 6.264 11.083", "P 4.176 6.264 11.083", "P -0.001 2.087 11.083", "In 0.000 -0.001 12.560", "In 4.176 4.176 12.560", "In 4.176 -0.001 12.559", "In 0.000 4.176 12.560", "P 2.088 -0.001 14.036", "P 6.265 4.176 14.036", "P 6.265 -0.001 14.036", "P 2.088 4.176 14.036", "In 2.088 2.087 15.513", "In 6.265 6.264 15.513", "In 2.088 6.264 15.513", "In 6.265 2.087 15.513", "P 4.176 2.086 16.990", "P -0.001 6.263 16.990", "P 4.177 6.265 16.990", "P 0.000 2.088 16.990", "In 0.000 -0.001 18.464", "In 4.176 4.176 18.464", "In 4.176 -0.001 18.468", "In 0.000 4.176 18.468", "P 2.086 -0.002 19.943", "P 6.263 4.175 19.943", "P 6.267 0.000 19.943", "P 2.090 4.177 19.943", "In 2.088 2.088 21.418", "In 6.264 6.264 21.417", "In 2.088 6.264 21.422", "In 6.265 2.088 21.422", "P 4.174 2.079 22.897", "P -0.003 6.255 22.897", "P 4.179 6.274 22.897", "P 0.002 2.097 22.897", "In -0.001 0.000 24.354", "In 4.176 4.176 24.354", "In 4.176 0.000 24.392", "In -0.001 4.176 24.392", "P 2.068 -0.012 25.852", "P 6.245 4.165 25.852", "P 6.284 0.011 25.852", "P 2.107 4.188 25.852", "In 2.088 2.088 27.306", "In 6.265 6.265 27.306", "In 2.088 6.265 27.354", "In 6.265 2.089 27.354", "As 4.153 1.977 28.913", "As -0.024 6.154 28.913", "As 4.200 6.378 28.913", "As 0.023 2.201 28.913", "In -0.002 0.001 30.344", "In 4.175 4.177 30.344", "Al 4.175 0.001 30.388", "Al -0.001 4.178 30.387", "As 2.166 -0.110 31.831", "As 6.343 4.067 31.831", "As 6.185 0.112 31.831", "As 2.008 4.288 31.831", "In 2.087 2.089 33.275", "In 6.264 6.266 33.275", "Al 2.087 6.266 33.315", "Al 6.264 2.090 33.315", "As 4.255 1.998 34.761", "As 0.078 6.175 34.761", "As 4.096 6.358 34.762", "As -0.080 2.182 34.761", "In -0.001 0.002 36.224", "In 4.175 4.178 36.224", "Al 4.176 0.001 36.229", "Al -0.001 4.178 36.229", "As 2.175 -0.090 37.692", "As 6.352 4.086 37.692", "As 6.176 0.093 37.692", "As 1.999 4.270 37.692", "In 2.087 2.089 39.155", "In 6.264 6.266 39.155", "Al 2.087 6.266 39.159", "Al 6.264 2.089 39.159", "As 4.264 2.000 40.622", "As 0.087 6.177 40.622", "As 4.087 6.356 40.622", "As -0.089 2.179 40.622", "In -0.001 0.001 42.087", "In 4.175 4.178 42.088", "Al 4.176 0.002 42.088", "Al -0.001 4.178 42.088", "As 2.177 -0.088 43.553", "As 6.353 4.088 43.553", "As 6.175 0.091 43.553", "As 1.998 4.267 43.553", "In 2.087 2.090 45.018", "In 6.264 6.266 45.018", "Al 2.087 6.266 45.018", "Al 6.264 2.089 45.018", "As 4.265 2.001 46.483", "As 0.089 6.177 46.483", "As 4.086 6.354 46.484", "As -0.090 2.177 46.484", "In -0.001 0.000 47.951", "In 4.176 4.177 47.951", "Al 4.176 0.001 47.947", "Al -0.001 4.177 47.947", "As 2.179 -0.087 49.414", "As 6.356 4.089 49.414", "As 6.173 0.089 49.414", "As 1.996 4.266 49.414", "In 2.088 2.089 50.882", "In 6.264 6.266 50.881", "Al 2.088 6.266 50.877", "Al 6.264 2.089 50.877", "As 4.268 2.009 52.344", "As 0.091 6.186 52.344", "As 4.085 6.345 52.344", "As -0.092 2.168 52.344", "In 0.000 0.000 53.831", "In 4.176 4.177 53.831", "Al 4.176 0.000 53.791", "Al -0.001 4.177 53.791", "As 2.198 -0.079 55.275", "As 6.375 4.098 55.275", "As 6.154 0.079 55.275", "As 1.977 4.256 55.275", "In 2.088 2.089 56.762", "In 6.265 6.265 56.762", "Al 2.088 6.265 56.719", "Al 6.265 2.088 56.719", "As 4.288 2.112 58.193", "As 0.112 6.289 58.193", "As 4.064 6.241 58.193", "As -0.112 2.065 58.193"], "doped": ["In -0.011 -0.046 0.781", "In 4.166 4.131 0.781", "In 4.166 -0.046 0.732", "In -0.011 4.131 0.732", "P 2.089 -0.027 2.234", "P 6.266 4.150 2.235", "P 6.243 -0.066 2.234", "P 2.066 4.111 2.235", "In 2.078 2.042 3.732", "In 6.255 6.219 3.732", "In 2.078 6.219 3.693", "In 6.255 2.042 3.693", "P 4.176 2.044 5.189", "P -0.001 6.221 5.189", "P 4.157 6.216 5.189", "P -0.020 2.039 5.189", "In -0.010 -0.046 6.668", "In 4.167 4.130 6.668", "In 4.167 -0.047 6.663", "In -0.010 4.130 6.662", "P 2.079 -0.044 8.142", "P 6.256 4.132 8.141", "P 6.254 -0.049 8.142", "P 2.077 4.128 8.141", "In 2.078 2.042 9.620", "In 6.255 6.218 9.620", "In 2.078 6.218 9.616", "In 6.255 2.042 9.616", "P 4.168 2.043 11.094", "P -0.009 6.219 11.094", "P 4.166 6.218 11.094", "P -0.011 2.042 11.094", "In -0.010 -0.046 12.571", "In 4.167 4.130 12.571", "In 4.167 -0.046 12.569", "In -0.010 4.130 12.571", "P 2.079 -0.046 14.046", "P 6.255 4.131 14.047", "P 6.255 -0.046 14.046", "P 2.079 4.131 14.047", "In 2.080 2.042 15.523", "In 6.255 6.220 15.523", "In 2.080 6.220 15.523", "In 6.254 2.042 15.523", "P 4.167 2.041 17.001", "P -0.010 6.221 16.997", "P 4.167 6.221 17.001", "P -0.009 2.041 16.997", "In -0.009 -0.046 18.477", "In 4.168 4.131 18.474", "In 4.167 -0.046 18.481", "In -0.009 4.131 18.468", "P 2.077 -0.046 19.955", "P 6.259 4.130 19.946", "P 6.258 -0.044 19.955", "P 2.076 4.133 19.946", "In 2.078 2.049 21.425", "In 6.258 6.214 21.426", "In 2.078 6.214 21.430", "In 6.258 2.049 21.430", "P 4.166 2.027 22.905", "P -0.011 6.214 22.910", "P 4.170 6.237 22.905", "P -0.006 2.052 22.910", "In -0.009 -0.044 24.380", "In 4.168 4.132 24.353", "Sc 4.168 -0.044 24.406", "In -0.009 4.133 24.405", "P 2.066 -0.059 25.869", "P 6.235 4.124 25.863", "P 6.270 -0.027 25.869", "P 2.101 4.143 25.864", "In 2.076 2.043 27.321", "In 6.260 6.224 27.321", "In 2.072 6.218 27.372", "In 6.264 2.049 27.372", "As 4.145 1.935 28.926", "As -0.035 6.108 28.935", "As 4.191 6.335 28.926", "As 0.018 2.162 28.935", "In -0.008 -0.042 30.360", "In 4.169 4.135 30.357", "Al 4.169 -0.042 30.401", "Al -0.008 4.136 30.411", "As 2.159 -0.152 31.846", "As 6.333 4.025 31.849", "As 6.178 0.069 31.846", "As 2.004 4.246 31.849", "In 2.080 2.046 33.290", "In 6.257 6.225 33.291", "Al 2.081 6.225 33.332", "Al 6.256 2.046 33.332", "As 4.247 1.955 34.778", "As 0.071 6.132 34.777", "As 4.089 6.316 34.778", "As -0.087 2.139 34.777", "In -0.008 -0.041 36.240", "In 4.168 4.135 36.240", "Al 4.168 -0.041 36.246", "Al -0.008 4.135 36.245", "As 2.168 -0.133 37.708", "As 6.345 4.044 37.707", "As 6.169 0.050 37.708", "As 1.992 4.227 37.707", "In 2.079 2.047 39.170", "In 6.256 6.224 39.170", "Al 2.079 6.224 39.175", "Al 6.256 2.047 39.175", "As 4.256 1.957 40.638", "As 0.079 6.134 40.638", "As 4.080 6.312 40.638", "As -0.097 2.136 40.638", "In -0.010 -0.042 42.103", "In 4.167 4.135 42.103", "Al 4.167 -0.042 42.103", "Al -0.010 4.135 42.103", "As 2.168 -0.132 43.568", "As 6.345 4.045 43.568", "As 6.166 0.047 43.568", "As 1.989 4.223 43.568", "In 2.078 2.046 45.033", "In 6.255 6.222 45.033", "Al 2.078 6.222 45.033", "Al 6.255 2.045 45.033", "As 4.256 1.957 46.499", "As 0.079 6.134 46.499", "As 4.077 6.310 46.499", "As -0.100 2.133 46.499", "In -0.011 -0.044 47.966", "In 4.166 4.133 47.966", "Al 4.166 -0.044 47.962", "Al -0.011 4.133 47.962", "As 2.169 -0.132 49.429", "As 6.346 4.045 49.429", "As 6.163 0.044 49.429", "As 1.986 4.220 49.429", "In 2.077 2.044 50.896", "In 6.254 6.221 50.897", "Al 2.077 6.221 50.891", "Al 6.254 2.044 50.891", "As 4.257 1.964 52.359", "As 0.081 6.141 52.359", "As 4.074 6.299 52.359", "As -0.103 2.123 52.359", "In -0.011 -0.045 53.846", "In 4.166 4.132 53.846", "Al 4.165 -0.045 53.805", "Al -0.011 4.132 53.805", "As 2.188 -0.124 55.289", "As 6.365 4.053 55.289", "As 6.143 0.033 55.289", "As 1.967 4.210 55.289", "In 2.077 2.043 56.777", "In 6.254 6.220 56.777", "Al 2.077 6.220 56.732", "Al 6.254 2.043 56.732", "As 4.278 2.067 58.207", "As 0.101 6.243 58.207", "As 4.053 6.195 58.207", "As -0.123 2.018 58.207"]}, "run_times": ["r²SCAN relaxation in our DFT code, 23 runs (160 atoms): 196 to 701 s each on 16 vCPUs (AMD EPYC, Intel Xeon).", "search of the dopant's sites with the learned potential PET-MAD (160 atoms): 220 s on 16 vCPUs (AMD EPYC).", "r²SCAN single point in our DFT code, 12 runs (2 to 160 atoms): 5 to 103 s each on 16 vCPUs (AMD EPYC, Intel Xeon).", "r²SCAN single point in our DFT code, 9 runs (160 atoms): 380 to 515 s each on 32 vCPUs (AMD EPYC).", "HSE06 single point in our DFT code, 10 runs (160 atoms): 145 to 173 s each on 32 vCPUs (AMD EPYC).", "HSE06 single point in our DFT code, 2 runs (2 atoms): 9 to 10 s each on 16 vCPUs (AMD EPYC).", "r²SCAN relaxation in our DFT code, 4 runs (320 atoms): 171 to 402 s each on 32 vCPUs (AMD EPYC).", "r²SCAN single point in our DFT code, 4 runs (320 atoms): 404 to 845 s each on 60 vCPUs (Intel Xeon).", "r²SCAN band edges of a bulk crystal in our DFT code, 4 runs (2 to 8 atoms): 5 to 17 s each on 16 vCPUs (AMD EPYC).", "HSE06 band edges of a bulk crystal in our DFT code, 2 runs (2 to 8 atoms): 9 to 32 s each on 16 vCPUs (AMD EPYC)."]}